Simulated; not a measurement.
{"formula": "Y2NiPt", "space_group": "Pmn2_1", "property": "plasma frequency and Fermi velocity", "method": {"name": "r²SCAN", "program": "The DFT code and BoltzTraP2 26.3.1", "known_error": "In our tests on 28 metals, its plasma frequencies missed the measured ones by 13% in the median and were mostly too high, most of all in the magnets Fe and FeSn, at 1.7 and 2.6 times the measured."}, "notes": ["BoltzTraP2 interpolated the bands from 520 irreducible k-points. The sums over the Fermi surface are at 300 K, without spin–orbit coupling. The plasma frequency is Drude's, unscreened. All electrons are taken to have one mean free path λ, which isn't calculated. Correlations that make electrons heavier are left out."], "values": {"plasma_frequency_eV": 3.61, "rms_fermi_velocity_1e5_m_per_s": 3.96, "resistivity_times_mean_free_path_1e-16_ohm_m2": 15.8, "lowest_plasma_frequency_eV": 2.88, "highest_plasma_frequency_eV": 4.07, "resistivity_times_mean_free_path_along_best_axis_1e-16_ohm_m2": 13.1, "resistivity_times_mean_free_path_along_worst_axis_1e-16_ohm_m2": 23.2}, "structure": {"cell": {"a": 4.299, "b": 7.163, "c": 5.502}, "sites": [["Y", "2a", 0, 0.0691, 0], ["Y", "2a", 0, 0.5708, 0.2333], ["Ni", "2a", 0, 0.2096, 0.5013], ["Pt", "2a", 0, 0.7111, 0.7337]], "relaxed_in": "r²SCAN", "starting_structure": "a calculated one from the Open Quantum Materials Database"}, "ground_state": {"method": "r²SCAN", "program": "dft", "energy_above_hull_meV_per_atom": 0, "magnetic_order": "none"}, "notes_on_the_results": {"notes": ["The plasma frequency is 4.07 eV along a, 3.76 along b and 2.88 along c, with a root mean square of 3.61. On their own k-mesh, these sums have 0.67 states per eV and atom at the Fermi level.", "The resistivity times λ is 13.1 × 10⁻¹⁶ Ω m² along a, 14.3 along b and 23.2 along c, with a harmonic mean of 15.8."]}, "run_times": {"this_property": ["r²SCAN single point with band energies (8 atoms, 280 k-points, bands at 90 k-points): 28 s on 4 vCPUs (AMD EPYC).", "r²SCAN single point with band energies, 4 runs (8 atoms, 280 k-points): from 12 s (bands at 216 k-points) to 28 s (bands at 520 k-points) on 16 vCPUs (AMD EPYC), summing to 80 s.", "BoltzTraP2, band interpolation and Boltzmann transport, 3 runs (8 atoms, 4 bands): from 4 s (90 irreducible k-points) to 5 s (520 irreducible k-points) on 4 vCPUs (AMD EPYC), summing to 13 s.", "Together these used 24 vCPU-minutes."]}}